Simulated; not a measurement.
{"formula": "Ta3Nb4Ru", "space_group": "P4/mmm", "property": "optical response and colour of a metal", "method": {"name": "r²SCAN", "program": "dft", "known_error": "In our tests on 21 metals, its reflectance near 633 nm missed the measured one by 4 percentage points in the median, but by 19 to 28 in copper, TiN and AuAl₂, and in an earlier test by 38 in VN."}, "notes": ["The spectrum is that of independent particles, without local fields or spin–orbit coupling. The free electrons' damping isn't calculated, but taken as 0.1 eV. The transitions between bands are smeared by 0.1 eV, and their lifetimes, which would smooth peaks and dips, are left out.", "A reflectance is a flat surface's at normal incidence, and the colour is that of its mirror reflection in daylight. They and ε are means over polarisations. The film is free-standing and has that mean ε, and the sunlight is AM1.5G. The sphere is far smaller than the wavelength, and a value for a range is a mean over photon energy.", "The lowest plasmon is taken as the first energy at which ε₁ rises through zero with an ε₂ under 2, or under 5 if that zero is sharp. The strongest peak of energy loss can lie far higher. Over 8 eV ε₁ often grazes zero, so the plasmon can be many eV wide, and another zero could have counted. Its energy hasn't been tested against measurement."], "values": {"unscreened_plasma_energy_of_free_electrons_eV": 6.44, "least_unscreened_plasma_energy_over_polarisations_eV": 4.44, "polarisation_of_plasmon_and_onset": "across c", "lowest_plasmon_eV": 21.67, "interband_onset_eV": null, "reflectance_percent": {"450 nm": 52, "550 nm": 60, "633 nm": 64, "650 nm": 65}, "permittivity_at_633_nm": {"ε1": -8.9, "ε2": 24}, "interband_ε2": {"0.5 eV": 101, "0.75 eV": 48, "1 eV": 35, "1.25 eV": 36, "1.5 eV": 33, "2 eV": 23, "3 eV": 18, "5 eV": 17}, "plasmonic_quality_−ε1/ε2_at_633_nm": 0.38, "colour_CIELAB": {"L*": 82, "a*": 1, "b*": 7, "C*": 7}, "sunlight_absorbed_by_an_opaque_piece_percent": 33, "daylight_through_a_10_nm_film_percent": 21, "width_of_hyperbolic_range_eV": 0.0, "absorption_of_a_small_sphere_in_water_um2_per_um3": {"400 to 700 nm": 13, "700 to 1350 nm": 3.6}, "mean_interband_ε2_from_800_to_2500_nm": 44}, "structure": {"cell": {"a": 3.249, "c": 13.177}, "sites": [["Ta", "1a", 0, 0, 0], ["Ta", "2g", 0, 0, 0.2535], ["Nb", "2h", 0.5, 0.5, 0.1288], ["Nb", "2h", 0.5, 0.5, 0.3815], ["Ru", "1b", 0, 0, 0.5]], "relaxed_in": "r²SCAN", "starting_structure": "a calculated one from the Alexandria database"}, "ground_state": {"method": "r²SCAN", "program": "dft", "energy_above_hull_meV_per_atom": 58, "magnetic_order": "none"}, "notes_on_the_results": {"notes": ["The free electrons' plasma energy is 6.44 eV (7.2 across c and 4.4 along c). The plasmon is given for light polarised across c, where the crystal conducts best. That polarisation's ε₁ first rises through zero at 4.49 eV, but with an ε₂ of 14 that is too damped to count as a plasmon. The lowest zero that is sharp, or has little loss, is the plasmon at 21.67 eV.", "For light polarised across c, the ε₂ of the transitions between bands is already over 1 at 0.3 eV, the lowest energy that is looked at, so no onset is given. A clear window, in which it stays under 1 just above the plasmon, is looked for only where the plasmon lies under 5 eV.", "At 633 nm, depending on the polarisation, it reflects 63% across c and 66% along c, a contrast of 3 points.", "The absorption of a small sphere of it in water has no strong, clear peak between 0.5 and 5 eV, but rises to 32 μm² per μm³ by 5 eV. The sphere's plasmon needs ε₁ near −3.5 and a small ε₂.", "From 2.64 eV to 4.48 eV, ε₁ is negative for one polarisation and positive for another. But to count as hyperbolic it has to be larger in size than ε₂ in both, and no such range is 0.05 eV wide. Within that stretch it comes nearest at 3.91 eV, where ε is −1.9 + 15i across c and 2.0 + 16i along c."]}, "run_times": {"this_property": ["r²SCAN single point with independent-particle optics (8 atoms, 484 k-points, 242-point k-mesh for the optics, 138 bands, k·p interpolation between the k-points): 2.0 min on 4 vCPUs (AMD EPYC)."]}}